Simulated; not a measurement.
{"material": "amorphous SiO₂/largely crystalline HfO₂ with an oxide layer of 75% Ca and 25% Zr", "family": "dipole layers between amorphous silica and largely crystalline hafnia", "design": {"dopant": "Ca", "codopant": "Zr", "share": 25}, "added_cations_1e14_per_cm2": {"Ca": 5.44, "Zr": 1.81}, "method": "Learned potentials made this structure. NEP89 quenched the two films, and PET-MAD relaxed them, and then, with every mass set to 25 u, melted the middle of the stack at 5000 K, held it at 3200 K for 4.5 ps, cooled it to 1400 K in 9 ps and then to 100 K, and relaxed it. r²SCAN at 500 eV (PAW, Γ point, dipole correction) then relaxed it for up to 12 steps, towards 0.12 eV/Å. Atoms tagged 0 stayed where the potentials put them, and those tagged 2 moved as one body. The undoped stacks' and crystalline oxides' values were calculated beforehand in the DFT code, with the same PAW files. A threshold shift is the vacuum step of a blank, which is the same stack with a layer of HfO₂, less this stack's.", "check_against_measurements": "This method missed its check: for six elements, differences between mean shifts were 0.32 V off, where 0.25 was allowed and predicting no change gives 0.44. That supports a large change's direction, and not its size. The other quantities are unchecked. No measured shift was compared for Ca. No measured shift was compared for Zr.", "limits": "There is no silicon channel, gate metal or fixed charge, and the layer was put at the interface by hand. The potentials have no explicit long-range electrostatics. PET-MAD's energies favour large dipoles more than r²SCAN's do, so it probably exaggerates differences between layers. The slab's free faces can set its gap. The melt's height is fixed by an assumed volume for each oxide, which the added thickness mostly repeats.", "note": "This is one small glass. Its step scatters from glass to glass by 0.6 to 1.2 V, depending on the layer, so only the mean of many is a prediction. A state's shares are as the DFT code divides it among the atoms, and another division would give other shares.", "zero_of_the_shifts": "The blank only adds HfO₂ to HfO₂, which should shift nothing, yet its vacuum step lies 0.26 ± 0.05 V from that of the stack with no layer, for an unknown cause. So the zero of these shifts is unsure by about that much, and those from the blank were mostly more negative than the measured ones.", "threshold_shift_of_all_cells_V": {"mean": -0.646, "standard_error": 0.07, "cells": 127, "mean_from_the_stack_with_no_layer": -0.382}, "r2SCAN": {"vacuum_step_hafnia_less_silica_eV": 0.11, "slab_gap_eV": 3.751, "highest_filled_state_shares": {"Si": 0.0, "O": 0.95, "Hf": 0.05, "Ca": 0.0, "Zr": 0.0}, "lowest_empty_state_shares": {"Si": 0.18, "O": 0.67, "Hf": 0.0, "Ca": 0.14, "Zr": 0.01}, "threshold_shift_V": -1.804, "largest_force_left_eV_per_angstrom": 0.078, "dopants": {"Ca": {"effective_coordination_number": 4.51, "oxygen_bond_angstrom": 2.316, "share_of_its_oxygens_on_Si": 0.64, "share_of_its_oxygens_on_Hf": 0.48}, "Zr": {"effective_coordination_number": 5.24, "oxygen_bond_angstrom": 2.072, "share_of_its_oxygens_on_Si": 0.5, "share_of_its_oxygens_on_Hf": 0.5}}, "Si_O_Si_bridges": 41, "oxygens_on_one_Si": 14, "O_O_bonds": 0}, "structure_from_the_learned_potentials": {"cell_angstrom": [10.5, 10.5, 29.0], "elements": "Si O O O O O Si O O O O O Si Si O Si O O O Si O O O Si O Si Si Si O O Si Si O Si Si Si O O O Si Si O Si O O Si O O O O O Si O Si O O O O Si O Si O Si O O O O O O O O O O O O O O O Hf Hf O O O O O Hf Hf Hf Hf O O O O O O O Hf O Hf Hf O Hf O Hf Hf O O O O O Hf O O O O O O Hf O O O Hf O O Hf Hf O Hf O O Hf O Hf Hf O Hf O O O O O O Hf Hf Ca Ca O Zr O Ca O Ca Ca O Zr O O O O O O Ca", "tags": "110111110011111110000100100001110110001000001000001010101010001011100111111222121221212111212211212222212221112112122112121111122212212211122211111111111111111111", "positions_angstrom": [[9.966, 0.602, 11.619], [8.395, 9.137, 15.686], [5.498, 1.942, 7.902], [8.845, 6.531, 15.455], [8.956, 9.902, 11.346], [3.634, 7.825, 10.156], [2.471, 6.806, 9.57], [10.11, 3.478, 14.526], [8.62, 5.064, 6.802], [3.021, 6.167, 8.108], [5.283, 2.402, 12.008], [4.476, 6.817, 14.171], [2.086, 10.326, 13.122], [4.626, 3.767, 12.808], [1.933, 5.762, 10.653], [5.701, 6.629, 13.192], [1.859, 5.811, 13.381], [2.45, 4.68, 5.899], [6.457, 4.384, 8.131], [3.416, 8.642, 6.363], [3.221, 0.674, 7.542], [8.088, 5.901, 9.414], [1.993, 8.897, 7.159], [6.089, 3.212, 7.079], [1.479, 7.173, 18.094], [8.752, 9.887, 7.424], [2.376, 6.126, 6.593], [6.188, 8.374, 7.914], [5.011, 3.895, 6.076], [3.844, 1.552, 10.005], [7.712, 7.71, 15.387], [4.364, 1.099, 11.485], [9.232, 0.253, 6.124], [4.981, 8.524, 10.73], [10.192, 6.799, 16.399], [0.744, 7.982, 7.685], [3.233, 3.182, 7.894], [9.786, 8.64, 7.596], [1.102, 7.653, 9.226], [7.53, 5.58, 7.918], [8.826, 3.444, 6.703], [0.48, 1.343, 7.742], [0.002, 1.269, 6.182], [3.533, 9.895, 5.332], [8.737, 4.205, 12.284], [3.462, 3.5, 6.295], [7.404, 2.807, 6.232], [4.726, 8.61, 7.296], [8.807, 0.345, 8.743], [3.287, 2.171, 5.388], [0.832, 3.733, 12.166], [3.953, 1.818, 8.443], [1.418, 0.026, 17.826], [2.821, 0.724, 5.935], [9.574, 1.706, 12.738], [9.991, 2.781, 5.775], [3.4, 4.178, 11.853], [9.069, 2.975, 8.245], [1.946, 4.898, 12.055], [6.768, 6.92, 7.496], [9.789, 1.638, 8.802], [0.836, 6.633, 6.755], [9.9, 3.329, 12.939], [7.237, 9.408, 7.25], [0.884, 10.425, 12.063], [10.255, 1.639, 10.321], [0.603, 7.838, 15.53], [3.229, 7.18, 5.682], [1.272, 0.677, 5.421], [5.262, 1.063, 15.378], [4.96, 10.073, 11.23], [3.234, 0.897, 12.592], [1.118, 5.349, 19.735], [9.166, 3.176, 17.915], [1.556, 3.564, 18.043], [10.151, 5.337, 23.618], [2.094, 5.342, 23.658], [7.662, 3.594, 21.85], [2.464, 1.79, 18.377], [0.946, 0.087, 23.238], [9.487, 7.521, 17.737], [10.189, 3.586, 21.661], [2.096, 8.836, 23.658], [6.321, 4.4, 15.523], [4.896, 5.348, 23.599], [10.472, 0.025, 19.565], [3.527, 8.841, 22.123], [10.369, 3.682, 19.473], [2.532, 5.404, 18.226], [3.84, 8.947, 19.998], [4.898, 1.848, 23.601], [0.983, 1.796, 19.746], [10.188, 7.088, 21.662], [4.937, 7.093, 21.641], [2.667, 8.837, 13.297], [3.951, 0.109, 17.939], [8.779, 5.344, 22.146], [3.809, 5.259, 19.994], [8.779, 1.844, 22.145], [0.947, 7.089, 23.24], [7.664, 7.096, 21.85], [6.187, 0.096, 23.233], [4.896, 8.846, 23.597], [2.653, 8.783, 18.328], [0.948, 3.588, 23.24], [2.408, 0.088, 21.84], [4.936, 3.592, 21.645], [5.752, 5.038, 12.612], [9.168, 5.376, 20.009], [6.345, 5.333, 19.289], [6.189, 3.595, 23.233], [9.213, 0.105, 17.923], [6.364, 8.629, 19.43], [7.336, 5.346, 23.662], [3.82, 1.906, 19.868], [2.411, 3.592, 21.843], [10.152, 8.845, 23.617], [7.875, 8.933, 18.041], [6.359, 1.802, 19.925], [2.098, 1.838, 23.657], [9.036, 1.77, 20.087], [6.189, 7.096, 23.23], [4.093, 3.51, 14.277], [1.106, 8.873, 19.807], [5.29, 6.928, 19.65], [5.099, 2.979, 16.076], [4.188, 4.047, 17.722], [3.528, 1.841, 22.126], [7.339, 1.848, 23.668], [7.661, 0.098, 21.851], [5.312, 3.626, 19.433], [7.336, 8.847, 23.663], [3.527, 5.343, 22.125], [5.286, 0.05, 19.506], [2.408, 7.091, 21.838], [8.779, 8.847, 22.144], [8.997, 8.847, 19.916], [2.805, 5.79, 16.112], [6.376, 2.859, 17.691], [4.935, 0.094, 21.644], [10.156, 1.838, 23.614], [10.187, 0.085, 21.658], [10.451, 7.041, 19.574], [7.848, 1.728, 18.471], [8.582, 4.27, 15.986], [7.322, 4.226, 10.798], [3.142, 8.744, 16.198], [2.478, 7.286, 14.725], [1.756, 0.352, 14.632], [1.635, 3.918, 15.402], [5.72, 7.54, 11.799], [5.107, 6.119, 16.33], [10.443, 10.098, 15.923], [3.01, 2.083, 16.388], [3.578, 0.223, 15.811], [6.69, 0.088, 17.981], [6.993, 7.274, 13.96], [6.152, 8.526, 9.536], [6.767, 7.605, 16.729], [0.18, 5.32, 16.69], [4.036, 7.076, 18.145], [8.291, 7.992, 10.711]]}, "structure_after_r2SCAN": {"cell_angstrom": [10.5, 10.5, 29.0], "elements": "Si O O O O O Si O O O O O Si Si O Si O O O Si O O O Si O Si Si Si O O Si Si O Si Si Si O O O Si Si O Si O O Si O O O O O Si O Si O O O O Si O Si O Si O O O O O O O O O O O O O O O Hf Hf O O O O O Hf Hf Hf Hf O O O O O O O Hf O Hf Hf O Hf O Hf Hf O O O O O Hf O O O O O O Hf O O O Hf O O Hf Hf O Hf O O Hf O Hf Hf O Hf O O O O O O Hf Hf Ca Ca O Zr O Ca O Ca Ca O Zr O O O O O O Ca", "tags": "110111110011111110000100100001110110001000001000001010101010001011100111111222121221212111212211212222212221112112122112121111122212212211122211111111111111111111", "positions_angstrom": [[10.233, 0.394, 11.519], [8.738, 8.947, 15.313], [5.498, 1.942, 7.902], [9.195, 6.332, 15.108], [9.192, 9.716, 11.281], [3.672, 7.816, 10.115], [2.498, 6.802, 9.557], [10.404, 3.317, 14.378], [8.62, 5.064, 6.802], [3.021, 6.167, 8.108], [5.515, 2.325, 11.829], [4.84, 6.661, 14.037], [2.353, 10.132, 12.9], [4.868, 3.698, 12.599], [2.008, 5.691, 10.588], [5.987, 6.491, 12.985], [2.131, 5.624, 13.251], [2.45, 4.68, 5.899], [6.457, 4.384, 8.131], [3.416, 8.642, 6.363], [3.221, 0.674, 7.542], [8.11, 5.858, 9.41], [1.993, 8.897, 7.159], [6.089, 3.212, 7.079], [1.873, 6.957, 17.817], [8.752, 9.887, 7.424], [2.376, 6.126, 6.593], [6.188, 8.374, 7.914], [5.011, 3.895, 6.076], [3.872, 1.505, 9.986], [8.073, 7.519, 15.047], [4.53, 1.052, 11.406], [9.232, 0.253, 6.124], [5.031, 8.485, 10.691], [10.518, 6.594, 16.088], [0.744, 7.982, 7.685], [3.233, 3.182, 7.894], [9.786, 8.64, 7.596], [1.122, 7.635, 9.22], [7.53, 5.58, 7.918], [8.826, 3.444, 6.703], [0.48, 1.343, 7.742], [0.002, 1.269, 6.182], [3.533, 9.895, 5.332], [8.992, 3.806, 12.085], [3.462, 3.5, 6.295], [7.404, 2.807, 6.232], [4.726, 8.61, 7.296], [8.807, 0.345, 8.743], [3.287, 2.171, 5.388], [1.118, 3.522, 12.033], [3.953, 1.818, 8.443], [1.8, -0.183, 17.54], [2.821, 0.724, 5.935], [9.994, 1.409, 12.754], [9.991, 2.781, 5.775], [3.651, 4.109, 11.624], [9.069, 2.975, 8.245], [2.168, 4.739, 11.916], [6.768, 6.92, 7.496], [9.789, 1.638, 8.802], [0.836, 6.633, 6.755], [10.201, 3.062, 12.815], [7.237, 9.408, 7.25], [1.208, 10.211, 11.764], [10.332, 1.551, 10.289], [0.94, 7.638, 15.248], [3.229, 7.18, 5.682], [1.272, 0.677, 5.421], [5.588, 0.863, 15.017], [5.11, 10.04, 11.146], [3.439, 0.843, 12.545], [1.538, 5.134, 19.461], [9.592, 2.93, 17.604], [1.959, 3.363, 17.733], [10.602, 5.12, 23.298], [2.545, 5.125, 23.338], [8.113, 3.377, 21.53], [2.864, 1.576, 18.08], [1.397, -0.13, 22.918], [9.855, 7.348, 17.412], [10.639, 3.369, 21.341], [2.546, 8.619, 23.338], [6.66, 4.194, 15.165], [5.346, 5.131, 23.28], [10.88, -0.186, 19.251], [3.977, 8.624, 21.803], [10.79, 3.466, 19.157], [2.945, 5.201, 17.98], [4.274, 8.743, 19.68], [5.348, 1.631, 23.281], [1.416, 1.583, 19.45], [10.639, 6.871, 21.342], [5.388, 6.876, 21.321], [3.062, 8.689, 13.018], [4.333, -0.094, 17.616], [9.23, 5.127, 21.826], [4.257, 5.036, 19.682], [9.229, 1.627, 21.825], [1.397, 6.872, 22.92], [8.115, 6.879, 21.53], [6.638, -0.121, 22.913], [5.346, 8.629, 23.277], [3.039, 8.575, 18.054], [1.398, 3.371, 22.92], [2.859, -0.129, 21.52], [5.387, 3.374, 21.325], [6.015, 4.933, 12.36], [9.584, 5.158, 19.663], [6.754, 5.134, 18.896], [6.639, 3.378, 22.913], [9.588, -0.118, 17.614], [6.774, 8.41, 19.109], [7.786, 5.129, 23.342], [4.258, 1.69, 19.536], [2.861, 3.374, 21.523], [10.602, 8.628, 23.297], [8.246, 8.723, 17.74], [6.786, 1.615, 19.6], [2.548, 1.621, 23.338], [9.466, 1.545, 19.761], [6.639, 6.879, 22.91], [4.349, 3.438, 14.065], [1.521, 8.666, 19.516], [5.708, 6.72, 19.338], [5.471, 2.762, 15.763], [4.588, 3.827, 17.404], [3.978, 1.624, 21.806], [7.789, 1.63, 23.348], [8.111, -0.119, 21.531], [5.741, 3.418, 19.113], [7.786, 8.63, 23.344], [3.977, 5.126, 21.805], [5.679, -0.138, 19.186], [2.858, 6.874, 21.518], [9.229, 8.63, 21.824], [9.413, 8.634, 19.594], [3.144, 5.609, 15.87], [6.8, 2.646, 17.327], [5.386, -0.123, 21.324], [10.606, 1.621, 23.294], [10.637, -0.132, 21.339], [10.843, 6.821, 19.256], [8.26, 1.509, 18.157], [8.866, 4.085, 15.8], [7.527, 4.008, 10.67], [3.496, 8.547, 15.929], [2.823, 7.111, 14.541], [1.984, 0.07, 14.417], [1.946, 3.73, 15.217], [5.831, 7.467, 11.667], [5.474, 5.863, 16.102], [10.748, 9.892, 15.66], [3.368, 1.863, 16.071], [3.911, 0.021, 15.486], [7.072, -0.12, 17.671], [7.385, 7.119, 13.568], [6.195, 8.51, 9.509], [7.131, 7.385, 16.378], [0.478, 5.13, 16.457], [4.424, 6.871, 17.858], [8.286, 7.834, 10.878]]}, "run_times": ["melt and quench of 2 cells with the learned potential PET-MAD, 64 runs (162 atoms): 1,955 to 5,903 s each on 4 vCPUs (AMD EPYC, Intel Xeon).", "r²SCAN relaxation, 127 runs (162 atoms): 81 to 926 s each on 16 vCPUs (AMD EPYC, Intel Xeon).", "HSE06 single point, 4 runs (162 atoms): 489 to 983 s each on 16 vCPUs (AMD EPYC, Intel Xeon)."]}